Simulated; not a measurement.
{"formula": "FrNp2O6", "space_group": "P-1", "property": "band gap", "method": {"name": "HSE06, without phonons or spin–orbit coupling", "program": "dft", "known_error": "We have no test on such magnets, and in our tests on four magnetic dioxides of actinides HSE06 missed the measured gap by 0.3 eV on average."}, "notes": ["The least direct gap is taken within one spin.", "Spin–orbit coupling, which is left out, splits a partly filled f shell, and may change this gap markedly.", "Coordinates of k are in the reciprocal axes of the conventional cell.", "The remaining notes are on the crystal's structure and ground state.", "Nearly all the compounds of Fr from which the hull is built are copies of like elements' compounds, so a missing competing phase is likelier than usual.", "A partly filled 5f shell has several states in r²SCAN, and a calculation can end in one that is up to 0.1 eV per atom above the lowest, with another gap and another ranking of the magnetic orders. An order of the 5f electrons can distort a crystal far more here than it really does: in our tests it strained a cubic one by 3.5%.", "The ground state's moments on neptunium are the spins alone, without the orbital moments that spin–orbit coupling brings. The real moments on neptunium, and their order, may be quite different, or they may vanish.", "r²SCAN puts the filled 5f levels of neptunium too high and the empty ones too low, so the real gap may be much wider than r²SCAN's, as it was by 1.5 to 2 eV in our tests of three dioxides.", "r²SCAN can choose the wrong magnetic order, or give one to a crystal that really has none."], "caution": "The crystal's structure or ground state is in some doubt; see the notes after the results.", "values": {"band_gap_eV": 3.04, "gap_type": "indirect", "valence_top_at": "zone-boundary point k = (0, 0.5, 0)", "conduction_bottom_at": "zone-boundary point k = (0.5, −0.5, 0)", "least_direct_gap_eV": 3.08, "least_direct_gap_at": "Γ", "band_gap_with_spin_orbit_eV": null}, "structure": {"cell": {"a": 7.9, "b": 7.912, "c": 7.914, "alpha": 90.11, "beta": 119.66, "gamma": 119.72}, "sites": [["Fr", "2i", 0.2496, 0.6248, 0.3842], ["Np", "1a", 0, 0, 0], ["Np", "1b", 0, 0, 0.5], ["Np", "1d", 0.5, 0, 0], ["Np", "1e", 0.5, 0.5, 0], ["O", "2i", 0.1303, 0.052, 0.3308], ["O", "2i", 0.2086, 0.9133, 0.6689], ["O", "2i", 0.2223, 0.2894, 0.0631], ["O", "2i", 0.2817, 0.9366, 0.0745], ["O", "2i", 0.2864, 0.3281, 0.7075], ["O", "2i", 0.3663, 0.6619, 0.9273]], "relaxed_in": "r²SCAN", "starting_structure": "a guess, made by putting other elements into another crystal's structure, with its cell estimated from like compounds, by learned potentials and a fit to DFT's volumes"}, "ground_state": {"method": "r²SCAN", "program": "dft", "energy_above_hull_meV_per_atom": 0, "band_gap_eV": 1.05, "band_gap_with_spin_orbit_eV": 0.7, "magnetic_order": "ferrimagnetic"}, "notes_on_the_results": {"notes": ["Both edges belong to the spin of the negative moments.", "HSE06 with spin–orbit coupling isn't set up here for magnets. The change that the coupling makes in r²SCAN would leave a gap of 2.69 eV, but what it does to this partly filled shell there needn't hold in HSE06.", "The remaining notes are on the crystal's structure and ground state.", "The crystal's relaxation began in space group Fd-3m with 18 atoms in the primitive cell, and didn't keep that symmetry.", "Against the structure on which the magnetic orders were first compared, the lowest one's relaxation strains the crystal by up to 1.4% and shifts atoms by up to 0.26 Å."]}, "run_times": {"this_property": ["HSE06 single point with band energies, 2 runs (18 atoms, 3×3×3 k-mesh, bands at 9 k-points, spin-polarised): 10 to 31 min each on 32 vCPUs.", "PBEsol+U single point, 2 runs (18 atoms, 12 k-points, spin-polarised): 54 s to 10 min each on 4 vCPUs (Intel Xeon).", "PBEsol+U search for the lowest filling of the orbitals (18 atoms, 12 k-points, spin-polarised, light settings): 14 min on 4 vCPUs (Intel Xeon).", "Together these used 24 vCPU-hours."]}}